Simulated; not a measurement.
{"formula": "Bi2SnSe4", "space_group": "R-3m", "property": "effective masses", "method": {"name": "r²SCAN+rVV10 without spin–orbit coupling or phonons, as the bare bands' conductivity masses, averaged over each edge's carriers at 300 K", "program": "The DFT code and BoltzTraP2 26.3.1", "known_error": "In our tests on two lead chalcogenides, of whose gaps spin–orbit coupling takes much, masses without it were about four times the measured ones or more."}, "notes": ["A carrier's mass is the harmonic mean over directions.", "The distance to the next band is the least at one k-point, among the states within 0.1 eV of the edge.", "Coordinates of k are in the reciprocal axes of the conventional cell.", "The remaining notes are on the crystal's structure and ground state.", "The ground state's two gaps alone don't show whether spin–orbit coupling has inverted the bands.", "Without spin–orbit coupling, the gap in r²SCAN+rVV10 of a compound of Pb, Bi or Po can be far wider than the real one, as it is in PbTe and Bi₂Te₃.", "With spin–orbit coupling a gap in r²SCAN+rVV10 is usually too narrow, unless the bands are inverted, so it needn't be nearer the real one than the gap without."], "caution": "Some of these results are doubtful; see the notes after them.", "structure": {"cell": {"a": 4.168, "c": 39.7}, "sites": [["Bi", "6c", 0, 0, 0.4265], ["Sn", "3a", 0, 0, 0], ["Se", "6c", 0, 0, 0.1318], ["Se", "6c", 0, 0, 0.2892]], "relaxed_in": "r²SCAN+rVV10", "starting_structure": "a calculated one, made by putting other elements into a structure from the Materials Project or the Crystallography Open Database and relaxing it with the learned potential PET-OMat"}, "values": {"electron_mass_mₑ": 0.2, "electron_masses_by_direction_mₑ": {"in the ab plane": 0.14, "along c": 0.83}, "electron_density_of_states_mass_mₑ": 0.23, "effective_density_of_conduction_states_at_300_K_per_cm3": 2.8e+18, "conduction_bottom_at": "zone-boundary point k = (0, 0, 1.5)", "distance_to_the_next_conduction_band_eV": 0.85, "hole_mass_mₑ": 0.38, "hole_masses_by_direction_mₑ": {"in the ab plane": 0.41, "along c": 0.33}, "hole_density_of_states_mass_mₑ": 0.8, "effective_density_of_valence_states_at_300_K_per_cm3": 1.8e+19, "valence_top_at": "zone-boundary point k = (0, 0, 1.5)", "distance_to_the_next_valence_band_eV": 0.5}, "ground_state": {"method": "r²SCAN+rVV10", "program": "dft", "energy_above_hull_meV_per_atom": 10, "magnetic_order": "none"}, "notes_on_the_results": {"notes": ["Spin–orbit coupling, which is left out, takes much of HSE06's gap, so the real masses may be far from these, and even several times lighter.", "Spin–orbit coupling may invert these bands, which would make these masses false."]}, "run_times": {"this_property": ["r²SCAN+rVV10 single point with band energies (7 atoms, 128 k-points, bands at 42 k-points): 15 s on 4 vCPUs (AMD EPYC).", "r²SCAN+rVV10 single point with band energies, 5 runs (7 atoms, 128 k-points): from 8 s (bands at 266 k-points) to 12 s (bands at 320 k-points) on 16 vCPUs (AMD EPYC), summing to 47 s.", "BoltzTraP2, band interpolation and Boltzmann transport (7 atoms, 3 bands, 785 irreducible k-points): 25 s on 4 vCPUs (Intel Xeon).", "Together these used 15 vCPU-minutes."]}}